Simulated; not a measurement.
{"fragment": "Co(PF3)2", "formula": "CoP2F6", "face": "CoSi₂(110)", "about": "Part of a network of reactions for the thermal atomic layer deposition of CoSi2 on itself. The slab was cut from the crystal at rev-vdW-DF2's lattice (a = 5.349 Å), and is 7.6 Å thick, with its lowest 60% of atoms held and Co and Si outermost. In rev-vdW-DF2 its surface energy is 16% above that of the lowest face that was tried, (111), at chemical potentials midway between those of the film's equilibria with its two neighbouring solids. In rev-vdW-DF2's tests of this slab with Cl, CO and an adatom, a finer k-mesh than the energies' moved an energy of adsorption by up to 0.03 eV (1.8%), a wider cell (where the site was the same) by 0.02 eV (1.3%), and more held layers by 0.03 eV (1.8%), where the percentages are of those energies' mean size.", "method": "Plane-wave PAW DFT. rev-vdW-DF2 made the structures and vibrations, from starts that learned potentials proposed, and r²SCAN+rVV10, optB88-vdW and RPBE are single points on those structures. optB88-vdW is close kin to rev-vdW-DF2, so their agreement shows little, and RPBE has no dispersion, so it binds large fragments too weakly. A star marks what is adsorbed. Each fragment is alone in its cell on a clean face, where a film that grows is crowded and rough. Energies are electronic, with no zero-point energy unless they say so. The slab is Co30Si60, with its lowest 54 atoms held, in a cell of 1.21 nm² by 25 Å, with a dipole correction. Its k-mesh is 2×2 shifted for structures and 3×3 shifted for energies, which are extrapolated from a Gaussian smearing of 0.2 eV. Each energy had a search for lower electronic states. rev-vdW-DF2's also tested for a magnet, and the other methods have spin only where it found one. Free molecules and solids were relaxed in rev-vdW-DF2 too, in cells and meshes of their own, and each method has one cutoff for them and the slab. Atoms count as bonded within 1.22 times the sum of their covalent radii plus 0.1 Å, and hollows of different stacking aren't told apart. Wavenumbers are with the slab held still, so by the reduced mass the stretch of a bond to one of its atoms is too low, by up to about half where that atom is much the lighter.", "search": "The learned potential PET-MAD relaxed 112 starts, which were made by docking it at random sites. It then tried 96 changes to the lowest. Another learned potential relaxed 144 more starts. DFT relaxed 5 of the proposed structures.", "known_errors": ["Against 9 binding energies of H, O and small molecules on Ru, Rh and Ir, derived from measurements, the mean absolute error was 0.33 eV (29% of the mean size) in rev-vdW-DF2, 0.49 (43%) in r²SCAN+rVV10, 0.33 (29%) in optB88-vdW and 0.29 (25%) in RPBE. In rev-vdW-DF2, all of them were too strong. RPBE's error is mostly that of NH₃ and two alkanes, which it binds too weakly or not at all. In rev-vdW-DF2, 7 differences between them of over 0.2 eV (0.61 on average) were 25% off, and 100% had the right sign. So rev-vdW-DF2 missed our pass mark (0.2 eV and 25%, with differences under 50% off and 85% right in sign). Trends between faces are barely tested. No measured case had a halogen, a precursor or a large ligand, or was on Mo or a compound.", "In all 26 whole reactions that were checked against tabulated enthalpies (of metal halides, carbonyls and RuO₄), all four methods put the way from the gaseous precursor to the film too far uphill, by a mean 1.6 to 1.9 eV a molecule (47% to 57% of the mean size). Their spread doesn't show this error, and how it's shared among the steps is unknown.", "A random 75 early fragments were searched again, about three times as hard and from another seed. In rev-vdW-DF2 that found a state over 0.1 eV lower (3% of a mean formation energy) in 6 of them, by at most 0.8 eV. The larger ones among them had had about 50 to 65 starts on PET-MAD, where later ones have 112."], "first_starts_that_became_something_else_on_PET-MAD": {"Co(PF2)(PF3)* + F*": 27, "Co(PF3)* + PF3*": 8, "Co(PF2)F(PF3)*": 6, "Co(PF)(PF3)* + 2 F*": 4, "others": 22}, "formation_energy_eV": {"reaction": "Co(solid) + 6 HF(g) + 2 PH3(g) → Co(PF3)2* + 6 H2(g)", "rev-vdW-DF2": -5.08, "r²SCAN+rVV10": -5.51, "optB88-vdW": -5.39, "RPBE": -3.32, "range": "2.19 eV, 45% of their mean size (0.43 eV without RPBE)", "signs": "agree"}, "in_rev-vdW-DF2": {"bonded": "Co to 2 Co and 2 Si", "bonds_to_the_slab_Å": {"Co1–Si(s)": [2.21, 2.21], "Co1–Co(s)": [2.5, 2.5]}, "own_bonds_Å": {"Co1–P3": 2.08, "F2–P3": 1.58, "P3–F4": 1.59, "P3–F5": 1.58, "Co1–P7": 2.08, "F6–P7": 1.59, "P7–F8": 1.58, "P7–F9": 1.58}, "bader_charge_e": -0.41, "bader_charges_e": {"Co1": -0.21, "F2": -0.79, "P3": 2.3, "F4": -0.81, "F5": -0.81, "F6": -0.81, "P7": 2.3, "F8": -0.79, "F9": -0.81}, "work_function_eV": {"clean": 5.09, "with_it": 5.53}, "d_band_centre_of_the_bonded_atoms_when_clean_eV": -1.17, "largest_move_of_a_slab_atom_Å": 0.21, "wavenumbers_cm-1": "17 20 31 39 48 93 96 144 150 183 184 207 258 316 334 344 359 366 367 493 499 783 794 795 804 806 849", "poses_and_their_eV_above_it_on_the_structures_mesh": [["Co to 2 Co and 2 Si", 0.0], ["Co to 2 Co and 2 Si", 0.02]], "structure_Å": "Co1 0.00 0.00 1.68; F2 0.02 -1.36 4.54; P3 0.23 -1.60 2.99; F4 -0.72 -2.86 2.89; F5 1.61 -2.37 3.13; F6 0.73 2.86 2.89; P7 -0.23 1.60 2.99; F8 -0.01 1.36 4.54; F9 -1.60 2.38 3.13; Co(s) -0.63 1.77 0.03; Co(s) 0.63 -1.77 0.03; Si(s) 1.43 0.48 0.07; Si(s) -1.44 -0.48 0.07"}, "run_times": ["a search for a fragment's poses with the learned potential PET-MAD (99 atoms): 1,360 s on 16 vCPUs (AMD EPYC).", "relaxations with a learned potential, and not DFT (99 atoms): 39 s on one shared H100.", "rev-vdW-DF2 relaxation of a slab, 6 runs (90 to 99 atoms): 25 to 235 s each on 16 vCPUs (AMD EPYC, Intel Xeon).", "rev-vdW-DF2 single point on a slab, with a search for lower electronic states, 3 runs (90 to 99 atoms): 59 to 470 s each on 16 vCPUs (AMD EPYC, Intel Xeon).", "r²SCAN+rVV10 single point on a slab, with a search for lower electronic states, 2 runs (90 to 99 atoms): 132 to 200 s each on 16 vCPUs (AMD EPYC).", "optB88-vdW single point on a slab, with a search for lower electronic states, 2 runs (90 to 99 atoms): 154 to 204 s each on 16 vCPUs (Intel Xeon).", "RPBE single point on a slab, with a search for lower electronic states, 2 runs (90 to 99 atoms): 38 to 49 s each on 16 vCPUs (AMD EPYC).", "rev-vdW-DF2 force constants of an adsorbate by finite differences in the DFT code, 2 runs (99 atoms): 548 to 1,839 s each on 16 vCPUs (Intel Xeon)."]}